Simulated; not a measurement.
{"formula": "FeSn2", "space_group": "I4/mcm", "property": "surface energy and work function", "of": {"face": "(1 1 0)", "terminations": ["Sn, with 2 Fe at 0.83 Å beneath it as cut", "2 Sn, with Sn at 1.50 Å beneath it as cut"]}, "method": {"name": "r²SCAN on a slab", "program": "dft", "known_error": "In our r²SCAN tests on four faces of Fe and Ni, work functions were 0.25 to 1.0 eV too low, and Fe's mean surface energy matched measurement; other magnets' are untested."}, "notes": ["The slab was started in the crystal's magnetic order, and no other was tried at the face.", "The surface stress is rough: in our test on one face of a metal, it went from 0.8 to 1.9 N/m with the mesh and the thickness.", "The moments are sizes, for each element's outermost atoms, however deep those lie. Each is within a sphere whose radius is about 0.4 of its atom's shortest bond, so a change in that bond at the face changes the value by that alone.", "The cut breaks 36.4 Sn–Sn (3.00 to 3.50 Å) and 16.2 Fe–Sn (2.81 Å) bonds per nm², for the two new faces together.", "The slab's two sides differ, so its energy and stress are their means, and any pair of numbers is in the order of the terminations.", "The slab is bare and stoichiometric. A learned potential (PET-OMat) chose its cut and starting positions, from which r²SCAN relaxed it, with its middle held. A reconstruction may have been missed, and no other thickness was tried.", "The values leave out spin–orbit coupling.", "The remaining notes are on the crystal's structure and ground state.", "r²SCAN puts the magnetic metals Cr, Fe and Co too low in energy beside many of their compounds, so one that has been made can seem unstable, most of all where that element is among its competing phases. r²SCAN puts grey tin, the reference for Sn, about 0.1 eV per atom too far below white tin, the metal (against the real difference in Mehl et al., arXiv:2010.07168). So a metal's formation energy can be about 0.1 eV too high for each Sn atom, as our fit to measured intermetallics also finds, with a wide scatter. That changes its energy above the hull only where elemental Sn is a competing phase.", "r²SCAN can give a metal moments that are too large, or that the real one lacks, and can choose the wrong order."], "values": {"mean_surface_energy_J_per_m2": 0.78, "work_function_eV": [4.43, 4.45], "mean_tensile_surface_stress_averaged_over_directions_N_per_m": 1.5, "outer_atoms_move_out_from_slab_middle_A": [{"Sn": 0.08}, {"Sn": 0.07}], "moment_within_spheres_of_topmost_atoms_μB": [{"Fe": 2.74}, {"Fe": 2.61}], "their_moment_within_spheres_in_the_crystal_μB": [{"Fe": 2.5}, {"Fe": 2.5}]}, "structure": {"cell": {"a": 6.589, "c": 5.311}, "sites": [["Fe", "4a", 0, 0, 0.25], ["Sn", "8h", 0.1611, 0.6611, 0]], "relaxed_in": "r²SCAN", "starting_structure": "a measured one from the Crystallography Open Database", "slab": {"atoms": 36, "thickness_A": 14.0, "surface_cell": {"a": 5.31, "b": 9.32, "gamma": 90.0}}}, "ground_state": {"method": "r²SCAN", "program": "dft", "energy_above_hull_meV_per_atom": 124, "magnetic_order": "antiferromagnetic"}, "notes_on_the_results": {"notes": ["Another cut of this face gives 0.85 J/m²."]}, "run_times": {"this_property": ["The learned potential PET-OMat, first guess at the structure, which DFT may not use (12 atoms): 8 s on 4 vCPUs (Intel Xeon).", "The learned potential PET-OMat, screening and relaxations of candidate slabs, 3 runs (at most 96 atoms): from 31 s (1 face) to 1.9 min (13 faces) on 16 vCPUs, summing to 3.0 min.", "r²SCAN relaxation in a fixed cell, 4 runs (spin-polarised, cell with vacuum): from 4.8 min (24 atoms, 42 k-points, 5 steps) to 26 min (36 atoms, 28 k-points, 7 steps) on 16 vCPUs, summing to 57 min.", "r²SCAN single point, 7 runs (spin-polarised): from 44 s (12 atoms, 990 k-points) to 9.5 min (36 atoms, 66 k-points, cell with vacuum) on 16 vCPUs (AMD EPYC), summing to 34 min.", "Together these used 25 vCPU-hours.", "These runs were for 4 cuts of its faces together."]}}